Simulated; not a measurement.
{"formula": "NaFeI4", "space_group": "I-4", "property": "Bader charges", "method": {"name": "r²SCAN+U+rVV10 (U = 2.5 eV on Fe), with Bader's analysis of the density", "program": "our DFT code", "known_error": "In our tests on over 100 crystals, our DFT code's and VASP's mean charges of an element differed by 0.01 e in the median, and by about 0.3 e at most, in perchlorates, where our DFT code's match a calculation with all the electrons."}, "notes": ["A Bader charge is not an oxidation state: in a salt it's usually smaller, and in an alloy it also counts how the atoms share the space.", "Our own script averages the atoms' charges, and gives any maximum of the density on a bond between two like atoms of a non-metal or metalloid to those atoms.", "The values leave out spin–orbit coupling.", "The remaining notes are on the crystal's structure and ground state.", "In our tests on five chlorides and bromides, the gap in r²SCAN with a U was up to 1.5 eV too narrow.", "With spin–orbit coupling a gap in r²SCAN+U+rVV10 is usually too narrow, so it needn't be nearer the real one than the gap without.", "r²SCAN+U+rVV10 can choose the wrong magnetic order, or give one to a crystal that really has none."], "caution": "The crystal's structure or ground state is in some doubt; see the notes after the results.", "structure": {"cell": {"a": 6.667, "c": 11.467}, "sites": [["Na", "2a", 0, 0, 0], ["Fe", "2c", 0, 0.5, 0.25], ["I", "8g", 0.1955, 0.2414, 0.3706]], "relaxed_in": "r²SCAN+U+rVV10 (U = 2.5 eV on Fe)", "starting_structure": "a calculated one, made by putting other elements into a structure from the Materials Project or the Crystallography Open Database and relaxing it with the learned potential PET-OMat"}, "values": {"mean_charges_e": {"Na": 0.86, "Fe": 1.15, "I": -0.5}, "mean_basin_volumes_Å3": {"Na": 11.4, "Fe": 14.3, "I": 55.5}}, "ground_state": {"method": "r²SCAN+U+rVV10", "program": "our DFT code", "energy_above_hull_meV_per_atom": 102, "magnetic_order": "antiferromagnetic"}, "notes_on_the_results": {"notes": ["The basins leave out 3% of the cell, where the density is under 0.001 electrons per bohr³.", "The remaining notes are on the crystal's structure and ground state.", "Another structure of this formula, one built by analogy with a form of NaFeBr₄, in space group Pnma, lies 36 meV per atom below the crystal."]}, "run_times": {"this_property": ["Our DFT code, r²SCAN+U+rVV10 single point with Bader charges (12 atoms, 72 k-points, spin-polarised): 65 s on 16 vCPUs (AMD EPYC)."]}}